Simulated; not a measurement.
{"formula": "Ba2HfO4", "space_group": "I4/mmm", "property": "point defect", "of": {"defect": "Ba on Hf's site"}, "method": {"name": "r²SCAN supercell at one k-point, searched from several starting structures in PBEsol, relaxed in VASP, given its energies by single points in our DFT code, corrected for its size, and set against HSE06's band edges", "program": "VASP 6.6.1 for the supercells' structures, with our DFT code for their energies, our DFT code for the band edges and the permittivity, and pydefect 0.10.1 for the correction", "known_error": "This sort of defect wasn't checked systematically, but donors' levels deeper than 0.1 eV were 0.4 eV from measured ones on average, and anion vacancies' 0.6 eV, and localised holes were up to 0.8 eV too deep; formation energies were 0.5 eV off for Schottky and Frenkel pairs, nearly all in halides, and a like calculation of neutral oxygen vacancies was 0.8 eV off. All those tests but the oxygen vacancies' had VASP's energies for the supercells, and not our DFT code's. The cells weren't relaxed again in our DFT code, which would usually change the energies only slightly. A capture's relaxation and emission peak are more sensitive to that."}, "notes": ["Charges from +2 to −2 were calculated, in a supercell of 63 atoms whose images lie 11.1 Å apart. There, at one mean-value k-point, away from Γ, VASP relaxed 13 defect structures with PBEsol, and then, with r²SCAN, the best at each charge that the defect held. A relaxation stops, often at its first step in the second functional, once it is predicted to gain under 4 meV more in the first or 8 meV in the second, and that gain is counted. One that runs out of steps may have up to 50 meV left. The size correction (after Kumagai and Oba) uses a static permittivity of 19 to 34 by axis.", "The remaining notes are on the crystal's structure and ground state.", "The gap in r²SCAN is typically 20 to 30% too narrow, by our tests."], "caution": "Some of these results are doubtful; see the notes after them.", "values": {"host_band_gap_eV": 4.85, "stable_charges": [0, -1, -2], "further_charges_may_be_stable": true, "transition_levels": [{"charges": "0/-1", "above_valence_band_eV": null, "below_conduction_band_eV": null}, {"charges": "-1/-2", "above_valence_band_eV": 1.68, "below_conduction_band_eV": 3.17, "kind": "hole localised at the defect"}], "formation_energy_with_fermi_level_at_valence_band_top_eV": {"0": 3.88, "-1": 5.43, "-2": 7.11}, "formation_energy_with_fermi_level_in_mid_gap_eV": 2.26, "growth_for_these_energies": {"favours_the_defect": "most", "chemical_potentials_from_elements_at_0_K_eV": {"Ba": -4.42, "Hf": -10.71}, "in_equilibrium_with": ["O₂ gas at 1000 K and 1 bar", "solid BaO from the Materials Project"]}, "opposite_growth": {"chemical_potentials_from_elements_at_0_K_eV": {"Ba": 0.0, "Hf": -1.33}, "in_equilibrium_with": ["elemental Ba", "solid Ba₃Hf₂O₇ from the Materials Project"], "adds_to_formation_energy_eV": 4.96}, "unpaired_electrons": {"0": 0, "-1": 1, "-2": 0}, "capture_of_a_carrier": {"charge_before": -1, "captures": "electron", "zero_phonon_line_eV": 3.17, "relaxation_energy_eV": 1.43, "mean_phonon_energy_meV": 55, "huang_rhys_factor": null, "classical_barrier_to_nonradiative_capture_eV": 0.53, "emission_peak_if_radiative_eV": 1.74, "emission_width_at_300_K_eV": 0.74}}, "structure": {"cell": {"a": 4.166, "c": 13.482}, "sites": [["Ba", "4e", 0, 0, 0.3524], ["Hf", "2a", 0, 0, 0], ["O", "4c", 0, 0.5, 0], ["O", "4e", 0, 0, 0.1561]], "relaxed_in": "r²SCAN", "starting_structure": "a calculated one from the Materials Project"}, "ground_state": {"method": "r²SCAN", "program": "our DFT code", "energy_above_hull_meV_per_atom": 0, "magnetic_order": "none"}, "notes_on_the_results": {"notes": ["Aligned by the mean electrostatic potential, HSE06's valence-band top lies 0.73 eV below r²SCAN's, and its conduction-band bottom 0.28 eV above r²SCAN's, whose gap is 3.84 eV with the supercell's settings. These values leave out spin–orbit coupling, which hardly changes the ground state's gap. Unless it is said below, a deep level stays put while those edges move, so its depth changes by that edge's shift.", "The formation energies and levels are from single points in our DFT code with r²SCAN, at the same k-point, on the structures that VASP relaxed: the perfect cell's and the defect's at charges of +2, +1, 0, −1 and −2, and also as the trapped hole distorts it. The elements' energies are our DFT code's too, as the chemical potentials are. The structures, the spins, the orbitals that decide which states count and the relaxation that follows a capture are VASP's. So are r²SCAN's own gap and band edges above, and the energy by which the perfect crystal traps a carrier, which therefore compares only roughly with the energies here.", "The level (0/−1) isn't settled, since if the localised hole comes out too deep, it comes out too near the valence band. The crossing (0/−2) doesn't depend on that, and lies 1.61 eV above the valence-band top. At the level (−1/−2) the hole is localised on a pair of O that were 2.77 Å apart. Its energy is taken from the orbital that it empties, in the distorted cell with that orbital filled, since r²SCAN would spread it out, and moves with the valence-band top from r²SCAN to HSE06.", "At a charge of −2, it has 6 O at 2.39 to 2.85 Å, where Hf had 6 O at 2.09 Å, and lies 0.4 Å off the site, and one O atom has moved 0.9 Å away from the defect's site. At a charge of 0, it has 6 O at 2.38 to 2.82 Å, where Hf had 6 O at 2.09 Å, and lies 0.7 Å off the site, and one O atom has moved 1.8 Å away from the defect's site. At a charge of +1, with one unpaired electron and 84% of the atoms' spin on two O, it has 6 O at 2.36 to 2.68 Å, where Hf had 6 O at 2.09 Å, and lies 0.5 Å off the site, and one O atom has moved 1.7 Å away from the defect's site. At a charge of −1 the defect has the localised hole. It is shared by two O, which close from 2.77 to 2.21 Å and hold 48% and 36% of its orbital.", "At a charge of −1 the defect can capture an electron from the conduction-band bottom, which frees 3.17 eV. The atoms then move, by 12.3 amu^½ Å in mass-weighted distance, and give 1.43 eV to phonons, so the emission peaks at 1.74 eV. Of that relaxation, 0.45 eV is the correction for the cell's size, mostly for the ions' polarisation beyond it. The motion and its forces are only those within the cell. By the forces that set off that motion, the phonons' mean energy is 55 meV, and so the Huang–Rhys factor is 26. That makes the band 0.66 eV wide at half its height in the cold, and 0.74 eV at 300 K. The two states' parabolas cross 0.53 eV up, which is the classical barrier to capture without light. Any error in HSE06's gap passes into these energies. Stiff modes rule the phonons' mean energy, and far softer ones the atoms' motion, so that Huang–Rhys factor can't be trusted. In our tests in GaN, this method's emission peaks were 0.15 to 0.9 eV too low.", "At a charge of +1, but for the move of the valence-band top to HSE06's, holes are bound hardly more deeply than in the perfect crystal, if at all, and may lie on the host. So that charge isn't counted. By this method a hole also traps itself in the perfect crystal, by 0.45 eV, so no more than the rest of its depth binds it to the defect. Whether a charge more positive than 0 is stable isn't known, since that turns on an energy that this method can't give.", "These numbers aren't settled, and are only for information. With the Fermi level at the valence-band top, the formation energy came out at 3.83 eV at a charge of +2 and 2.70 eV at +1. Counted from the valence-band top, the runs put the level (+1/0) at 1.18 eV and the level (0/−1) at 1.55 eV.", "O₂ is taken as no richer than at 1000 K and 1 bar, and all else is at 0 K. With the Fermi level less than 1.30 eV below the conduction-band bottom its energy is below zero, so it would form until it had pushed the Fermi level back.", "The charge −1 is stable by only 0.07 eV, which is within this method's error, so it may not be stable at all. This Ba has no valence electron left to give once the defect's charge is −2, so at 0 the further holes are on the host's atoms, some of which may have formed a new bond. Only the nearest neighbours are listed, so longer bonds may be left out. HSE06 often makes so wide a gap too narrow, by a few tenths of an eV or, in the widest, by over 2 eV, so levels may lie further from one edge or both than is given, and one just inside the true gap may be missed. The edges' error also passes into the formation energies of charged states, and of those with a shallow or localised carrier."]}, "run_times": {"this_property": ["Our DFT code, r²SCAN single point, 8 runs: from 5 s (7 atoms, 72 k-points) to 3.7 min (63 atoms, 1 k-point, spin-polarised, charged cell) on 4 vCPUs, summing to 9.7 min.", "Our DFT code, HSE06 single point with band energies (7 atoms, 75 k-points, bands at 6 k-points): 46 s on 16 vCPUs (AMD EPYC).", "Our DFT code, r²SCAN single point with band energies, 2 runs (7 atoms, 147 k-points): 6 s (bands at 4 k-points) and 18 s (bands at 19 k-points) on 4 vCPUs.", "Our DFT code, r²SCAN DFPT Γ-point phonons, permittivity and Born charges with their ground state (7 atoms, 72 k-points, further k-points of its own for the field's response): 35 s on 4 vCPUs (AMD EPYC).", "pydefect, finite-size charge corrections, 25 runs: 2 to 4 s each on 4 vCPUs (AMD EPYC), summing to 65 s.", "Its runs, timed or not, include those on the perfect crystal, and any on an element, but not those behind its hull of competing phases."]}}